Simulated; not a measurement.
{"formula": "SrY4Ag5", "space_group": "P4/mmm", "property": "relaxed structure and formation energy", "method": {"name": "r²SCAN", "program": "dft", "known_error": "On alloys and other crystals with few anions or none in our tests, it missed measured formation enthalpies by 0.05 eV per atom and volumes by 1.5% on average. Its competing phases and elements may have used any of our builds. Put on one zero, their energies agreed within 0.13 meV per atom in nine of ten, but about one magnetic run in fifty ended in another state."}, "notes": ["A learned potential took the relaxation's first steps, and DFT finished it. No distortion of lower symmetry was looked for, except any that an order of spins or orbitals brings, so the crystal may be unstable against one.", "The hull is built from a list of measured and predicted phases of these elements, in the same method. Most of those were relaxed by a learned potential and then loosely by DFT, which in a few left the potential's cell as it was.", "In our tests the cohesive energies of 22 transition metals missed by 0.4 eV per atom on average, and a compound carries its elements' errors in proportion.", "The states at the Fermi level are averaged over about 0.1 eV.", "A label such as Y1 counts that element's sites, in the structure's order.", "The formation energy is relative to fcc Sr (ferromagnetic in r²SCAN, unlike the real metal; the moments lower that metal by about 8 meV per Sr atom), hcp Y (ferromagnetic in r²SCAN, unlike the real metal; the moments lower that metal by about 40 meV per Y atom) and fcc Ag.", "Our list of phases has no other structure of this formula, so none was compared."], "structure": {"cell": {"a": 3.666, "c": 18.471}, "sites": [["Sr", "1a", 0, 0, 0], ["Y", "2g", 0, 0, 0.2078], ["Y", "2g", 0, 0, 0.4029], ["Ag", "1d", 0.5, 0.5, 0.5], ["Ag", "2h", 0.5, 0.5, 0.1194], ["Ag", "2h", 0.5, 0.5, 0.305]], "relaxed_in": "r²SCAN", "before_relaxation": {"source": "a calculated one from the Alexandria database", "space_group": "P4/mmm", "cell": {"a": 3.672, "c": 18.746}, "sites": [["Sr", "1a", 0, 0, 0], ["Y", "2g", 0, 0, 0.2075], ["Y", "2g", 0, 0, 0.403], ["Ag", "1d", 0.5, 0.5, 0.5], ["Ag", "2h", 0.5, 0.5, 0.1184], ["Ag", "2h", 0.5, 0.5, 0.3048]]}}, "values": {"formation_energy_eV_per_atom": -0.298, "energy_above_hull_meV_per_atom": 18, "cohesive_energy_eV_per_atom": 3.56, "band_gap_eV": 0.0, "states_at_fermi_level_per_eV_per_atom": 0.62, "unenhanced_sommerfeld_coefficient_mJ_per_K2_per_mol_of_atoms": 1.45, "density_g_per_cm3": 6.57, "volume_Å3_per_atom": 24.83, "magnetic_order": "none", "dimensions_of_bonding": 3, "is_polar": false, "nearest_neighbours_Å": {"Y–Ag": 3.06, "Sr–Ag": 3.4}, "neighbours": {"Sr": "8 Ag at 3.40 Å, 4 Sr at 3.67 Å and 2 Y at 3.84 Å", "Y1": "8 Ag (4 at 3.06 and 4 at 3.15 Å), 5 Y (1 at 3.61 and 4 at 3.67 Å) and 1 Sr at 3.84 Å", "Y2": "8 Ag (4 at 3.15 and 4 at 3.16 Å) and 6 Y (1 at 3.59, 1 at 3.61 and 4 at 3.67 Å)", "Ag1": "8 Y at 3.15 Å and 6 Ag (2 at 3.60 and 4 at 3.67 Å)", "Ag2": "4 Y at 3.06 Å, 4 Sr at 3.40 Å and 5 Ag (1 at 3.43 and 4 at 3.67 Å)", "Ag3": "8 Y (4 at 3.15 and 4 at 3.16 Å) and 6 Ag (1 at 3.43, 1 at 3.60 and 4 at 3.67 Å)"}, "lowest_mixture_of_other_formulas": [{"formula": "YAg", "space_group": "Pm-3m", "share_of_atoms": 0.8, "formation_energy_eV_per_atom": -0.323, "structure_is_from": "the Materials Project"}, {"formula": "SrAg", "space_group": "Pnma", "share_of_atoms": 0.2, "formation_energy_eV_per_atom": -0.289, "structure_is_from": "the Materials Project"}], "energy_above_that_mixture_meV_per_atom": 18}, "notes_on_the_results": {"notes": ["No lower state came from starting with parallel or opposed spins."]}, "run_times": {"relaxation_and_ground_state": ["The learned potential PET-MAD, first guess at the structure, which DFT may not use (10 atoms): 16 s on 4 vCPUs (AMD EPYC).", "r²SCAN single point, 11 runs: from 10 s (10 atoms, 128 k-points, light settings) to 37 s (20 atoms, 64 k-points, spin-polarised, light settings) on 4 vCPUs (AMD EPYC), summing to 3.8 min.", "r²SCAN relaxation (10 atoms, 144 k-points, 4 steps): 19 s on 4 vCPUs (AMD EPYC).", "r²SCAN single point with band energies (10 atoms, 256 k-points, bands at 124 k-points): 9 s on 16 vCPUs (AMD EPYC).", "Together these used 20 vCPU-minutes."]}}